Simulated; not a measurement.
{"formula": "GeSiS3", "space_group": "P2_1/c", "property": "point defect", "of": {"defect": "F on S's site", "site": ["S", "4e", 0.0492, 0.664, 0.9]}, "method": {"name": "HSE06 supercell at one k-point, with the atoms held where r²SCAN+rVV10 left them after a search in PBEsol, and corrected for its size", "program": "VASP 6.6.1, with our DFT code for the band gap and the permittivities, and pydefect 0.10.1 for the correction", "known_error": "Twenty donors' levels were 0.13 eV from measured ones on average, but the eight deeper than 0.1 eV were 0.3 off and the worst 1.2."}, "notes": ["Charges from +1 to −1 were calculated, in a supercell of 60 atoms whose images lie 10.5 Å apart. There, at one mean-value k-point, away from Γ, VASP relaxed 13 defect structures with PBEsol, and then, with r²SCAN+rVV10, the best at each charge that the defect held. A relaxation stops, often at its first step in the second functional, once it is predicted to gain under 4 meV more in the first or 8 meV in the second, and that gain is counted. One that runs out of steps may have up to 50 meV left. The size correction (after Kumagai and Oba) uses a static permittivity of 5.9 to 14.5 by axis. Of three sites it is on the one that is lowest at a charge of +1, by 0.28 and 0.84 eV in PBEsol. Its other charges were started only there, and on another site its levels may differ.", "Only the nearest neighbours are listed, so longer bonds may be left out.", "The remaining notes are on the crystal's structure and ground state.", "The gap in r²SCAN+rVV10 is typically 20 to 30% too narrow, by our tests."], "caution": "Some of these results are doubtful; see the notes after them.", "values": {"host_band_gap_eV": 2.9, "stable_charges": [1, -1], "transition_levels": [{"charges": "+1/-1", "above_valence_band_eV": 2.09, "below_conduction_band_eV": 0.81}]}, "structure": {"cell": {"a": 7.05, "b": 10.491, "c": 6.562, "beta": 107.14}, "sites": [["Ge", "4e", 0.1244, 0.0429, 0.2774], ["Si", "4e", 0.3083, 0.7245, 0.4861], ["S", "4e", 0.0492, 0.664, 0.9], ["S", "4e", 0.2169, 0.5296, 0.4398], ["S", "4e", 0.5084, 0.7355, 0.8039]], "relaxed_in": "r²SCAN+rVV10", "starting_structure": "a calculated one from the Alexandria database"}, "ground_state": {"method": "r²SCAN+rVV10", "program": "our DFT code", "energy_above_hull_meV_per_atom": 26, "magnetic_order": "none"}, "notes_on_the_results": {"notes": ["VASP then ran HSE06 on three of the defect's structures and on the perfect cell, with the atoms held. Those are the states that were stable in r²SCAN or might become so, and the hybrid hasn't tested any other charge. The valence-band top is the perfect cell's highest level, moved by r²SCAN's step from its k-point to the true top, and the gap of 2.9 eV is HSE06's by our DFT code.", "As the Fermi level rises through the gap, the defect's charge goes from +1 to −1. (+1/−1) lies 2.09 eV above the valence-band top and 0.81 eV below the conduction-band bottom. It takes more than one electron at once (negative U), and there the charge 0 lies 0.11 eV higher.", "Counting from the valence-band top, the study from r²SCAN+rVV10's energies, in the same gap, has (+1/−1) at 1.98 eV.", "At a charge of +1, it has 1 Si at 1.62 Å, where S had 1 Si at 2.10 Å and 1 Ge at 2.43 Å (of which 1 Ge is now 3.15 Å away), and lies 0.6 Å off the site. At a charge of −1, it has 1 Si at 1.71 Å, where S had 1 Si at 2.10 Å and 1 Ge at 2.43 Å (of which 1 Ge is now 2.99 Å away), and lies 0.9 Å off the site, and one Si atom has moved 0.8 Å towards the defect's site.", "HSE06 often makes so wide a gap too narrow, by a few tenths of an eV or, in the widest, by over 2 eV, so levels may lie further from one edge or both than is given, and one just inside the true gap may be missed."]}, "run_times": {"this_property": ["Our DFT code, r²SCAN single point, 2 runs (20 atoms): 10 s (24 k-points) and 17 s (90 k-points) on 4 vCPUs (Intel Xeon 6975P-C).", "Our DFT code, r²SCAN single point with band energies, 3 runs (20 atoms, 24 k-points): from 11 s (bands at 17 k-points) to 36 s (bands at 78 k-points) on 4 vCPUs, summing to 65 s.", "Our DFT code, r²SCAN single point with band energies (20 atoms, 48 k-points, bands at 4 k-points): 3 s on one H100 GPU.", "Our DFT code, HSE06 single point with band energies (20 atoms, 24 k-points, bands at 2 k-points): 3.9 min on 16 vCPUs (AMD EPYC).", "Our DFT code, r²SCAN DFPT Γ-point phonons, permittivity and Born charges with their ground state (20 atoms, 32 k-points, further k-points of its own for the field's response): 2.5 min on 4 vCPUs (AMD EPYC 9R45).", "pydefect, finite-size charge corrections, 14 runs: 2 to 4 s each on 4 vCPUs (AMD EPYC), summing to 42 s.", "Its runs, timed or not, include those on the perfect crystal, and the semilocal search for the defect's structures."]}}